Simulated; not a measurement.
{"formula": "Ca8Mg2Zn", "space_group": "C2/m", "property": "relaxed structure and formation energy", "method": {"name": "r²SCAN", "program": "dft", "known_error": "On alloys and other crystals with few anions or none in our tests, it missed measured formation enthalpies by 0.05 eV per atom and volumes by 1.5% on average. Its competing phases and elements may have used any of our builds. Put on one zero, their energies agreed within 0.13 meV per atom in nine of ten, but about one magnetic run in fifty ended in another state."}, "notes": ["A learned potential took the relaxation's first steps, and DFT finished it. No distortion of lower symmetry was looked for, except any that an order of spins or orbitals brings, so the crystal may be unstable against one.", "The hull is built from a list of measured and predicted phases of these elements, in the same method. Most of those were relaxed by a learned potential and then loosely by DFT, which in a few left the potential's cell as it was.", "The states at the Fermi level are averaged over about 0.1 eV.", "A label such as Ca1 counts that element's sites, in the structure's order.", "The formation energy is relative to fcc Ca, hcp Mg and hcp Zn.", "Our list of phases has no other structure of this formula, so none was compared."], "values": {"formation_energy_eV_per_atom": -0.042, "energy_above_hull_meV_per_atom": 42, "cohesive_energy_eV_per_atom": 2.0, "band_gap_eV": 0.0, "states_at_fermi_level_per_eV_per_atom": 1.12, "unenhanced_sommerfeld_coefficient_mJ_per_K2_per_mol_of_atoms": 2.64, "density_g_per_cm3": 1.86, "volume_Å3_per_atom": 35.35, "magnetic_order": "none", "dimensions_of_bonding": 3, "is_polar": false, "nearest_neighbours_Å": {"Ca–Zn": 3.02, "Ca–Mg": 3.34}, "neighbours": {"Ca1": "1 Zn at 3.15 Å, 2 Mg at 3.63 Å and 8 Ca at 3.63 to 4.08 Å", "Ca2": "1 Zn at 3.02 Å, 3 Mg (1 at 3.39 and 2 at 3.53 Å) and 7 Ca at 3.69 to 4.02 Å", "Ca3": "3 Mg (1 at 3.34 and 2 at 3.62 Å) and 10 Ca at 3.69 to 4.28 Å [1 more Mg at 4.16 Å]", "Ca4": "1 Mg at 3.34 Å, 2 Zn at 3.36 Å and 8 Ca at 3.52 to 4.27 Å", "Mg": "9 Ca at 3.34 to 3.63 Å", "Zn": "8 Ca (2 at 3.02, 2 at 3.15 and 4 at 3.36 Å) [cube]"}, "lowest_mixture_of_other_formulas": [{"formula": "Ca4MgZn", "space_group": "F-43m", "share_of_atoms": 0.545, "formation_energy_eV_per_atom": -0.121, "structure_is_by_analogy": true}, {"formula": "Ca", "share_of_atoms": 0.318}, {"formula": "CaMg2", "space_group": "P6_3/mmc", "share_of_atoms": 0.136, "formation_energy_eV_per_atom": -0.131, "structure_is_from": "the Materials Project"}], "energy_above_that_mixture_meV_per_atom": 42}, "structure": {"cell": {"a": 19.172, "b": 5.725, "c": 7.462, "beta": 108.29}, "sites": [["Ca", "4i", 0.0947, 0, 0.4301], ["Ca", "4i", 0.1513, 0, 0.955], ["Ca", "4i", 0.2978, 0, 0.7168], ["Ca", "4i", 0.4824, 0, 0.2179], ["Mg", "4i", 0.3186, 0, 0.2887], ["Zn", "2a", 0, 0, 0]], "relaxed_in": "r²SCAN", "before_relaxation": {"source": "a calculated one from the Alexandria database", "space_group": "C2/m", "cell": {"a": 19.181, "b": 5.689, "c": 7.468, "beta": 108.66}, "sites": [["Ca", "4i", 0.095, 0, 0.4328], ["Ca", "4i", 0.1523, 0, 0.9549], ["Ca", "4i", 0.2987, 0, 0.7159], ["Ca", "4i", 0.4817, 0, 0.2183], ["Mg", "4i", 0.3187, 0, 0.2879], ["Zn", "2a", 0, 0, 0]]}}, "notes_on_the_results": {"notes": ["The relaxation ended with a net 0.19 μB in its cell of 11 atoms, which counts as only a trace, so the final run had no spin."]}, "run_times": {"relaxation_and_ground_state": ["The learned potential PET-MAD, first guess at the structure, which DFT may not use (11 atoms): 10 s on 4 vCPUs (AMD EPYC).", "r²SCAN single point, 2 runs (11 atoms): 14 s (100 k-points, light settings) and 29 s (24 k-points, spin-polarised) on 4 vCPUs (AMD EPYC).", "r²SCAN single point (11 atoms, 100 k-points, spin-polarised, light settings): 15 s on 16 vCPUs (AMD EPYC).", "r²SCAN relaxation, 3 runs (11 atoms): from 16 s (243 k-points, 3 steps) to 90 s (120 k-points, spin-polarised, 6 steps) on 16 vCPUs (AMD EPYC), summing to 3.0 min.", "r²SCAN single point with band energies (11 atoms, 144 k-points, bands at 164 k-points): 20 s on 16 vCPUs (AMD EPYC).", "Together these used 61 vCPU-minutes."]}}